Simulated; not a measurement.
{"formula": "CaScPd2As2", "space_group": "P6_3/mmc", "property": "plasma frequency and Fermi velocity", "method": {"name": "r²SCAN", "program": "The DFT code and BoltzTraP2 26.3.1", "known_error": "In our tests on 28 metals, its plasma frequencies missed the measured ones by 13% in the median and were mostly too high, most of all in the magnets Fe and FeSn, at 1.7 and 2.6 times the measured."}, "notes": ["BoltzTraP2 interpolated the bands from 3310 irreducible k-points. The sums over the Fermi surface are at 300 K, without spin–orbit coupling. The plasma frequency is Drude's, unscreened. All electrons are taken to have one mean free path λ, which isn't calculated. Correlations that make electrons heavier are left out."], "structure": {"cell": {"a": 4.32, "c": 14.191}, "sites": [["Ca", "2b", 0, 0, 0.25], ["Sc", "2a", 0, 0, 0], ["Pd", "4f", "1/3", "2/3", 0.0942], ["As", "4f", "1/3", "2/3", 0.6164]], "relaxed_in": "r²SCAN", "starting_structure": "a calculated one, made by putting other elements into a structure from the Materials Project or the Crystallography Open Database and relaxing it with the learned potential PET-OMat"}, "values": {"plasma_frequency_eV": 3.8, "rms_fermi_velocity_1e5_m_per_s": 5.99, "resistivity_times_mean_free_path_1e-16_ohm_m2": 21.1, "lowest_plasma_frequency_eV": 3.39, "highest_plasma_frequency_eV": 4.53, "resistivity_times_mean_free_path_along_best_axis_1e-16_ohm_m2": 13.2, "resistivity_times_mean_free_path_along_worst_axis_1e-16_ohm_m2": 30.0}, "ground_state": {"method": "r²SCAN", "program": "dft", "energy_above_hull_meV_per_atom": 48, "magnetic_order": "none"}, "notes_on_the_results": {"notes": ["The plasma frequency is 3.39 eV in the ab plane and 4.53 along c, with a root mean square of 3.80. On their own k-mesh, these sums have 0.30 states per eV and atom at the Fermi level.", "The resistivity times λ is 30.0 × 10⁻¹⁶ Ω m² in the ab plane and 13.2 along c, with a harmonic mean of 21.1."]}, "run_times": {"this_property": ["r²SCAN single point with band energies (12 atoms, 243 k-points, bands at 48 k-points): 21 s on 4 vCPUs (AMD EPYC).", "r²SCAN single point with band energies, 12 runs (12 atoms, 243 k-points): from 11 s (bands at 81 k-points) to 46 s (bands at 1,183 k-points) on 16 vCPUs (AMD EPYC), summing to 5.4 min.", "BoltzTraP2, band interpolation and Boltzmann transport, 5 runs (12 atoms, 11 bands): from 6 s (192 irreducible k-points) to 19 s (1,183 irreducible k-points) on 4 vCPUs (AMD EPYC), summing to 56 s.", "BoltzTraP2, band interpolation and Boltzmann transport (12 atoms, 11 bands, 3,310 irreducible k-points): 75 s on 32 vCPUs (AMD EPYC).", "Together these used 2.2 vCPU-hours."]}}